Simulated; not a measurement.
{"step": "TaNF3* → TaNF2* + F*", "face": "ε-TaN(10-11)", "about": "Part of a network of reactions for the thermal atomic layer deposition of TaN on itself. The slab was cut from the crystal at rev-vdW-DF2's lattice (a = 5.210, c = 2.913 Å), and is 9.2 Å thick, with its lowest 58% of atoms held and N outermost. In rev-vdW-DF2 it had the lowest surface energy of 12 endings with the film's own formula, of 4 low-index faces that aren't polar, each in its smallest cell. In rev-vdW-DF2's tests of this slab with Cl, CO and an adatom, a finer k-mesh than the energies' moved an energy of adsorption by up to 0.02 eV (0.7%), a wider cell (where the site was the same) by 0.006 eV (0.3%), and more held layers by 0.03 eV (1.1%), where the percentages are of those energies' mean size. Vibrations are taken on a rigid slab, so by the reduced mass the stretch of a bond to one of its N, other than H's, can be a quarter or more too low. The film is taken to be this form of the crystal, though it may grow in another, or be amorphous.", "method": "Plane-wave PAW DFT in our DFT code. rev-vdW-DF2 made the structures and vibrations, from starts that learned potentials proposed, and r²SCAN+rVV10, optB88-vdW and RPBE are single points on those structures. optB88-vdW is close kin to rev-vdW-DF2, so their agreement shows little, and RPBE has no dispersion, so it binds large fragments too weakly. A star marks what is adsorbed. Each fragment is alone in its cell on a clean face, where a film that grows is crowded and rough. Energies are electronic, with no zero-point energy unless they say so. The slab is Ta48N48, with its lowest 56 atoms held, in a cell of 1.12 nm² by 25 Å, with a dipole correction. Its k-mesh is 2×2 shifted for structures and 3×3 shifted for energies, which are extrapolated from a Gaussian smearing of 0.2 eV. Each energy had a search for lower electronic states. rev-vdW-DF2's also tested for a magnet, and the other methods have spin only where it found one. Wavenumbers are with the slab held still, so by the reduced mass the stretch of a bond to one of its atoms is too low, by up to about half where that atom is much the lighter. Reactants and products are each at their lowest found, and apart, from runs that aren't among those timed here. Atoms count as bonded within 1.22 times the sum of their covalent radii plus 0.1 Å, and hollows of different stacking aren't told apart.", "search": "The learned potential PET-MAD began 18 scans and 40 guesses with the bonds half made, and refined the lowest, which it also tried at 24 other places. Another learned potential climbed from 32 copies of the lowest tops. DFT tried 4 of the lowest paths, and a lower one may exist. Moves between sites and conformers are taken to be faster than the step. One calculator jumped between all these structures, which is the likely cause of any warning on its trajectory's energy.", "known_errors": ["Against 15 barriers of small molecules on Ru, Rh, Ir and NiAl, derived from measurements (three are those of functionals that match molecular beams, one of them RPBE), the mean absolute error was 0.41 eV (46% of the mean size) in rev-vdW-DF2, 0.50 (55%) in r²SCAN+rVV10, 0.35 (39%) in optB88-vdW and 0.16 (18%) in RPBE. On average rev-vdW-DF2 put the 7 from the gas 0.56 eV (77%) too low, the 5 splittings on the surface 0.29 eV (31%) too low and the 3 recombinations 0.28 eV (22%) too high. In rev-vdW-DF2, 29 differences between them of over 0.2 eV (0.87 on average) were 58% off, and 86% had the right sign. So rev-vdW-DF2 missed our pass mark (0.2 eV and 25%, with differences under 50% off and 85% right in sign). RPBE met it. Trends between faces are barely tested. No measured case had a halogen, a precursor or a large ligand, or was on Mo or a silicide.", "In all 26 whole reactions that were checked against tabulated enthalpies (of metal halides, carbonyls and RuO₄), all four methods put the way from the gaseous precursor to the film too far uphill, by a mean 1.6 to 1.9 eV a molecule (47% to 57% of the mean size). Their spread doesn't show this error, and how it's shared among the steps is unknown.", "A random 162 steps were searched again on PET-MAD alone, about three times as hard and from another seed. In rev-vdW-DF2 its top was over 0.1 eV lower (about 14% of a typical barrier) in 24, and that much higher in 11. Only 10 of the lower ones were converged saddles that lead to the products, and those were at most 0.5 eV lower.", "As a test of the program alone, VASP made r²SCAN+rVV10 single points on the same structures for 1099 steps of smaller fragments without spin. Its barriers differed from our DFT code's by a mean 0.004 eV (0.6% of their mean size), and by at most 0.03."], "outcome": "The top is a saddle that was converged on DFT's forces, with a negative curvature along its mode. DFT relaxations from its two sides gave the structures before and after it. Those could stop at 0.05 eV/Å, so either may be a shelf and no true minimum.", "top_above_the_reactants_eV": {"r²SCAN+rVV10": 0.59, "optB88-vdW": 0.46, "RPBE": 0.21}, "reaction_energy_eV": {"rev-vdW-DF2": -0.57, "r²SCAN+rVV10": -0.49, "optB88-vdW": -0.55, "RPBE": -0.68, "range": "0.19 eV, 33% of their mean size (0.08 eV without RPBE)", "signs": "agree"}, "rates": {"about": "By transition-state theory, at kT/h over the highest in free energy of the top and the two sides, with no tunnelling, diffusion or count of equivalent paths. Where two fragments meet, a constant is per site, and is to be multiplied by both coverages. The adsorbate's atoms vibrate harmonically on a rigid slab, with imaginary modes and those under 50 cm⁻¹ raised to that, which understates the entropy of what is loosely bound.", "°C": [200, 300, 400], "forward": {"rev-vdW-DF2_zero_point_change_to_the_top_eV": -0.01, "rev-vdW-DF2_prefactor_over_the_top_at_300_°C_per_s": "5.2e+12", "log10_rate_constant_per_s": {"rev-vdW-DF2": [7.7, 8.6, 9.2], "r²SCAN+rVV10": [6.5, 7.6, 8.4], "optB88-vdW": [7.9, 8.8, 9.4], "RPBE": [10.5, 10.9, 11.2], "range": [4.0, 3.3, 2.8], "range_without_RPBE": [1.4, 1.2, 1.0]}}, "backward": {"rev-vdW-DF2_zero_point_change_to_the_top_eV": 0.0, "rev-vdW-DF2_prefactor_over_the_top_at_300_°C_per_s": "3.3e+12", "log10_rate_constant_per_s": {"rev-vdW-DF2": [1.3, 3.3, 4.7], "r²SCAN+rVV10": [1.0, 3.0, 4.4], "optB88-vdW": [1.8, 3.7, 5.0], "RPBE": [3.1, 4.7, 5.9], "range": [2.1, 1.7, 1.5], "range_without_RPBE": [0.8, 0.7, 0.6]}}}, "in_rev-vdW-DF2": {"apart": {"TaNF3*": "Ta to 2 N and 4 Ta; F to 1 Ta (×2); N to 2 Ta", "TaNF2*": "Ta to 2 N and 4 Ta; F to 1 Ta; N to 2 Ta", "F*": "F to 1 Ta"}, "along_the_path": {"before": {"eV_against_the_top_on_the_structures_mesh": -0.46, "parting_Ta1–F4_Å": 2.29, "bonded": "Ta to 2 N and 4 Ta; F to 1 Ta (×2); N to 2 Ta"}, "top": {"eV_against_the_top_on_the_structures_mesh": 0.0, "parting_Ta1–F4_Å": 3.06, "bonded": "Ta to 1 N and 2 Ta; F to 2 Ta; N to 2 Ta"}, "after": {"eV_against_the_top_on_the_structures_mesh": -0.34, "parting_Ta1–F4_Å": 4.21, "bonded": "Ta to 1 N and 2 Ta; F to 1 Ta; N to 2 Ta"}}, "at_the_top": {"bonds_to_the_slab_Å": {"Ta1–N(s)": [1.98], "Ta1–Ta(s)": [2.91, 3.56], "F4–Ta(s)": [2.07, 2.44], "N5–Ta(s)": [2.07, 2.21]}, "own_bonds_Å": {"Ta1–F2": 1.89, "Ta1–F3": 1.88, "Ta1–N5": 1.85}, "bader_charge_e": -0.96, "bader_charges_e": {"Ta1": 2.56, "F2": -0.66, "F3": -0.65, "F4": -0.76, "N5": -1.45}, "work_function_eV": {"clean": 4.28, "with_it": 4.45}, "d_band_centre_of_the_bonded_atoms_when_clean_eV": 0.88, "largest_move_of_a_slab_atom_Å": 0.2, "wavenumbers_cm-1": "19i 94 101 115 127 158 186 193 215 308 397 442 638 644 859", "structure_Å": "Ta1 0.00 0.00 1.62; F2 1.43 0.74 2.60; F3 -1.29 -0.69 2.81; F4 2.80 -0.97 0.82; N5 -0.87 1.31 0.63; Ta(s) -0.33 0.28 -1.25; Ta(s) -1.53 -2.34 -0.58; N(s) 0.15 -1.36 0.20; Ta(s) 1.68 -2.37 -0.82; Ta(s) 3.85 0.23 -0.50; Ta(s) -1.54 2.91 -0.50"}}, "run_times": ["a search for a fragment's poses with the learned potential PET-MAD (101 atoms): 866 s on 16 vCPUs (Intel Xeon).", "a search for a step's saddles with the learned potential PET-MAD (101 atoms): 625 s on 16 vCPUs (Intel Xeon).", "rev-vdW-DF2 search for a saddle and its ends in our DFT code, with the learned potential PET-MAD choosing the steps, 5 runs (101 atoms): 186 to 3,912 s each on 16 vCPUs (AMD EPYC, Intel Xeon).", "rev-vdW-DF2 relaxation of a slab in our DFT code (96 atoms): 72 s on 16 vCPUs (AMD EPYC).", "rev-vdW-DF2 single point on a slab in our DFT code, with a search for lower electronic states, 3 runs (96 to 101 atoms): 51 to 1,028 s each on 16 vCPUs (AMD EPYC, Intel Xeon).", "r²SCAN+rVV10 single point on a slab in our DFT code, with a search for lower electronic states, 2 runs (96 to 101 atoms): 274 to 514 s each on 16 vCPUs (AMD EPYC, Intel Xeon).", "optB88-vdW single point on a slab in our DFT code, with a search for lower electronic states, 2 runs (96 to 101 atoms): 78 to 287 s each on 16 vCPUs (AMD EPYC, Intel Xeon).", "RPBE single point on a slab in our DFT code, with a search for lower electronic states, 2 runs (96 to 101 atoms): 109 to 153 s each on 16 vCPUs (Intel Xeon).", "searches for saddles and their ends with a learned potential, and not DFT (101 atoms): 15 s on one shared H100.", "rev-vdW-DF2 force constants of an adsorbate by finite differences in our DFT code (101 atoms): 703 s on 16 vCPUs (AMD EPYC)."]}